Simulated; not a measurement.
{"formula": "EuMnI4", "space_group": "P2/m", "property": "Mössbauer parameters", "of": {"nucleus": "151Eu"}, "method": {"name": "r²SCAN+rVV10", "program": "dft", "known_error": "In our tests its isomer shifts missed 26 measured ones by 1.3 mm/s on average, of a range of 14."}, "notes": ["The parameters are for atoms at rest. Velocities are for the γ ray of 21.54 keV. They are calculated without the U, on the structure and in the magnetic order that r²SCAN+U+rVV10 gave. The coupling is eQVzz, for the ground level's tabulated quadrupole moment Q of +903 mb (Stone, IAEA, INDC(NDS)-0833, 2021).", "The isomer shift is against EuF₃, from the density at the nucleus by a straight line that is fitted to the measured shifts of 26 sites. It spreads the shifts of Eu(II) about half as widely again as they are measured. For Eu(III) it has held only in oxides and a fluoride. Beside Cl and Br, r²SCAN left that ion partly divalent, and its shift 4 mm/s too low. We haven't compared this nucleus's calculated couplings with measured ones.", "Spin–orbit coupling is left out, which can move the gradients at and beside Eu and I. In our tests it moved some heavy elements' by next to nothing, and Bi's in Bi₂Se₃ by over half.", "The gradients are those of the magnetic state, whose order, uneven filling of the orbitals or slight distortion can give a site a gradient or an asymmetry that the structure's symmetry forbids.", "The remaining notes are on the crystal's structure and ground state.", "r²SCAN can make the volume of a compound of divalent Eu 5% too small.", "r²SCAN puts europium's filled 4f states too high, so the real gap may be much wider than r²SCAN's.", "With spin–orbit coupling a gap in r²SCAN+U+rVV10 is usually too narrow, so it needn't be nearer the real one than the gap without.", "r²SCAN+U+rVV10 can choose the wrong magnetic order, or give one to a crystal that really has none."], "caution": "The crystal's structure or ground state is in some doubt; see the notes after the results.", "values": {"sites": {"Eu": {"isomer_shift_mm_per_s": -12.5, "quadrupole_coupling_mm_per_s": -5.62, "Vzz_1e21_V_per_m2": -4.47, "asymmetry": 0.11, "Vzz_axis": "at 49° to its shortest bond (to I)"}}}, "structure": {"cell": {"a": 6.918, "b": 4.338, "c": 7.695, "beta": 89.35}, "sites": [["Eu", "1a", 0, 0, 0], ["Mn", "1f", 0, 0.5, 0.5], ["I", "2m", 0.2418, 0, 0.6428], ["I", "2n", 0.2625, 0.5, 0.1917]], "relaxed_in": "r²SCAN+U+rVV10 (U = 1.7 eV on Mn)", "starting_structure": "a calculated one, made by putting other elements into a structure from the Materials Project or the Crystallography Open Database and relaxing it with the learned potential PET-OMat"}, "ground_state": {"method": "r²SCAN+U+rVV10", "program": "dft", "energy_above_hull_meV_per_atom": 33, "magnetic_order": "antiferromagnetic", "kind_of_order_is_decided_in_this_method": false}, "notes_on_the_results": {"notes": ["No hyperfine field is given, since in our tests at Eu and Gd its contact part was 3 to 8 times the whole measured field.", "The remaining notes are on the crystal's structure and ground state.", "The magnetic order is undecided, since the lowest states are too close to rank with confidence."]}, "run_times": {"this_property": ["r²SCAN+rVV10 single point (12 atoms, 24 k-points, spin-polarised): 31 s on 4 vCPUs (Intel Xeon).", "r²SCAN+rVV10 single point (12 atoms, 100 k-points, spin-polarised): 21 s on 16 vCPUs (Intel Xeon).", "r²SCAN+rVV10 single point with electric field gradients (12 atoms, 100 k-points, spin-polarised): 18 s on 16 vCPUs (AMD EPYC).", "Together these used 12 vCPU-minutes."]}}